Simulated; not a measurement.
{"formula": "NaCu2PdCl6", "space_group": "R-3", "property": "band gap", "method": {"name": "HSE06, without phonons or spin–orbit coupling", "program": "dft", "known_error": "In our tests HSE06 and r²SCAN disagreed on which magnets are half-metals, as on Co₂MnSi and Co₂FeSi, and we have no test of one spin's gap against measurement."}, "notes": ["HSE06 exaggerates a metal's splitting of the spins, and can make a half-metal of one that really has no such gap, or no moments.", "The calculation keeps the crystal's symmetry, so it could miss a gap that needs orbitals or charges to order, or atoms to pair.", "Spin–orbit coupling, which is left out, can open a gap in a partly filled 4d or 5d shell.", "The remaining notes are on the crystal's structure and ground state.", "r²SCAN binds monovalent Cu in halides too weakly against divalent Cu and the metal, by 0.3 to 0.5 eV for each Cu atom in our tests against measurement. So it makes the real CuCl, CuBr and CuI unstable, and halides with less Cu too stable.", "Without a U, r²SCAN can turn an insulating oxide or halide with moments into a metal.", "r²SCAN can give a metal moments that are too large, or that the real one lacks, and can choose the wrong order."], "caution": "The crystal's structure or ground state is in some doubt; see the notes after the results.", "values": {"band_gap_eV": 0.0, "gap_of_one_spin_eV": 2.24}, "structure": {"cell": {"a": 6.474, "c": 18.383}, "sites": [["Na", "3a", 0, 0, 0], ["Cu", "6c", 0, 0, 0.239], ["Pd", "3b", 0, 0, 0.5], ["Cl", "18f", 0.0075, 0.3161, 0.4223]], "relaxed_in": "r²SCAN", "starting_structure": "a calculated one from the Alexandria database"}, "ground_state": {"method": "r²SCAN", "program": "dft", "energy_above_hull_meV_per_atom": 63, "band_gap_eV": 0.0, "magnetic_order": "ferromagnetic", "kind_of_order_is_decided_in_this_method": false}, "notes_on_the_results": {"notes": ["It is a half-metal in HSE06: the minority spin has a gap of 2.24 eV, with the Fermi level about 0.9 eV above the gap's lower edge.", "In r²SCAN it is a half-metal too.", "The remaining notes are on the crystal's structure and ground state.", "The magnetic order is undecided, since the lowest states are too close to rank with confidence.", "The Pd ions lie on a symmetry axis and, by a rough count from the net moment, may have their d level partly filled. Uniform strains that split it led to no clearly lower state, but no run started from a Jahn–Teller distortion that alternates from ion to ion. So r²SCAN could have missed a gap that needs such a distortion, or an order of the orbitals or charges."]}, "run_times": {"this_property": ["HSE06 single point with band energies, 2 runs (10 atoms, 81 k-points, bands at 8 k-points, spin-polarised): 57 to 67 s each on 16 vCPUs (Intel Xeon).", "PBEsol+U single point, 6 runs (10 atoms, 16 k-points, spin-polarised): 6 to 31 s each on 4 vCPUs (Intel Xeon), summing to 78 s.", "PBEsol+U search for the lowest filling of the orbitals (10 atoms, 16 k-points, spin-polarised, light settings): 21 s on 4 vCPUs (Intel Xeon).", "Together these used 40 vCPU-minutes."]}}